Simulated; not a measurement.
{"defect": "interstitial H", "place": "7.3 Å into the In₀.₅Ga₀.₅As from interface 1, the upper cation-terminated (001) face of In₀.₅Ga₀.₅As under Al₂O₃", "stack": "Al₂O₃ on cation-terminated In₀.₅Ga₀.₅As(001)", "series": ["interstitial H in a stack of Al₂O₃ on cation-terminated In₀.₅Ga₀.₅As(001), by its depth at interface 1, the upper cation-terminated (001) face of In₀.₅Ga₀.₅As under Al₂O₃"], "model": "The clean cell has 262 atoms and is 11.8 × 11.7 Å in the plane. It repeats 19 Å of In₀.₅Ga₀.₅As and 13 Å of amorphous Al₂O₃, with no vacuum. The cell is a periodic stack of 19 Å of In₀.₅Ga₀.₅As(001), at its own r²SCAN lattice in the plane, and 13 Å of amorphous Al₂O₃, of about 3.2 g/cm³. The alloy is ordered, with In and Ga in alternate planes that are normal to the interface. The channel's two faces have 19 In–O, 14 Ga–O and 2 Ga–H bonds. The film has just enough oxygen to close every shell. The learned potentials NEP89 and PET-MAD melted the film and cooled it over about 140 ps, with restraints that kept the faces' chosen bonds, the layers and a small dipole, and kept it from crystallising. It was chosen from several such quenches for a clean gap and a weak field in the channel, in r²SCAN. r²SCAN made and undid 12 defects in it, to let it settle, and relaxed its atoms and its period. A real interface has many local structures, and this is only one model. The disorder of so small a cell leaves a built-in field of about 0.5 V/nm in the film, in HSE06, which shifts its levels with depth.", "method": "Plane-wave PAW DFT in our DFT code, with waves that fade out about a cutoff of 510 eV and end at 561, the one k-point (¼, ¼, ¼) and 0.01 eV of Gaussian smearing. The meta-GGA r²SCAN and the screened hybrid HSE06 each relaxed all the atoms, at a fixed lattice. The learned potential PET-MAD, which knows no charge, relaxed 76 starts near this site and proposed 32 forms. Rough neutral single points, and then the relaxed states' orbitals, suggested which charges could be stable with the Fermi level between about -0.2 and 1.2 eV on HSE06's scale below. No charge past ±4 was tried, nor past ±2 in a cell that differs from the clean one only by an O atom or an added H. r²SCAN relaxed the likeliest forms, and some that were built by rule, with the charge +1, 0 or −1. In each charge that it held, it also relaxed any new form among the lowest two that another learned potential found from those forms and 32 or more distortions. That search had two rounds, whose starts and forms are counted together, repeats included. The second had more and other distortions, and handed up to twice as many forms to r²SCAN. HSE06 relaxed the lowest of them and further starts, with the charge +1, 0 or −1. Each charge's lowest state was then solved again, in every functional, with a free spin and a search for lower electronic states. A charge counts only if it stays at the defect. Its periodic images are removed by this study's own solution of Komsa and Pasquarello's model, with a Gaussian charge and a fitted dipole between layers of calculated permittivity, lined up at the far atoms. As a check, HSE06 relaxed each state again in a cell of twice the area, without that search. A layer's band edges are calculated apart, in the same functional on a k-mesh, and lined up by the potential at its inner atoms. They are the bulk material's, and lack a thin layer's confinement, though a monolayer's are those of the lone sheet. A crystal's have r²SCAN's shift from spin–orbit coupling, which nothing else has, and a glass's lie in the tails of its bands. No energy has vibrations or temperature.", "known_errors": "Against 10 measured levels of dangling bonds at Si and SiC under SiO₂, HSE06 was 0.58 eV off on average (28% of the gap). That failed our check, as it did no better between like cases than predicting no change. On Si its +1/0 levels were on average 0.31 eV too low (28%), and its 0/−1 levels 0.13 eV too high (12%). On SiC those of a C adatom over a second-layer C, which may not be the measured centre, were 2.01 eV too high (62%). Against 46 measured levels of main-group defects in bulk crystals, placed in the middle of such stacks' channels, HSE06 gave a value for 43, and was 0.13 eV off on average (7% of the gap). That missed our marks, but beat predicting no change between like cases. Against 24 measured levels of transition metals placed likewise, HSE06 was 0.18 eV off on average (13% of the gap). That passed our check. Against 9 measured levels in insulators, which are less surely assigned, HSE06 gave a value for 7, and was 0.54 eV off on average (8% of the insulator's calculated gap), mostly too low. That missed our marks, but beat predicting no change between like cases. Against 36 measured valence offsets at insulators, HSE06 was 0.73 eV off on average (36% of their size), mostly too low. That missed our marks, but beat predicting no change between like cases. HSE06's isotropic hyperfine couplings were a median of 22% from 9 measured ones. That missed our marks, but beat predicting no change between like cases. This stack's HSE06 barrier for holes from In₀.₅Ga₀.₅As into amorphous Al₂O₃, as a mean over its interfaces, is 0.50 eV (19%) under one laboratory's measurement. This stack's HSE06 barrier for electrons from the valence edge of In₀.₅Ga₀.₅As into amorphous Al₂O₃, as a mean over its interfaces, is 0.08 eV (2%) under the median of 2 laboratories' measurements. A 4×4 k-mesh moved r²SCAN's formation energies of seven defects by up to 0.03 eV (about 1%) in a stack on Si that is 12 Å wide, and a Si vacancy's by 0.18 eV (about 5%) in one of 11 Å. The search for forms had one round unless the method says two, and it can miss a lower one, above all in a glass. After one round, a harder search put some charge over 0.1 eV lower in r²SCAN in 18 of 70 random defects, by 0.55 eV on average (19% of those formation energies) and up to 1.3. After two, a third round did so in 8 of 50 others, by 0.47 eV on average (23% of those formation energies) and up to 1.0. A state with fewer than two unpaired electrons had our DFT code's light search for lower electronic states, and its standard one lowered none of 180 such states. In 139 defects, VASP's r²SCAN levels on the same structures differed by 0.02 eV on average (0.8% of the first layer's HSE06 gap).", "notes": ["At a level outside the gap of In₀.₅Ga₀.₅As, one of the two charges would in time give its carrier to those bands. It stays at the defect here, since this thin cell's gap is wider or its own atoms hold it."], "conventions": "Edges, levels and orbitals count from each functional's own valence edge of In₀.₅Ga₀.₅As, where that layer comes nearest to the defect. A formation energy has the Fermi level there, and exchanges atoms with H₂ molecules. Atoms keep their numbers in the clean stack. The near atoms' places count from the defect's centre, with z across the layers. Each is at its periodic image nearest that, so a bond may cross the cell's edge. An IAO charge is an atom's charge in our DFT code's intrinsic atomic orbitals. A distortion includes any shift of whole layers against each other, which so small a cell can exaggerate.", "band_edges_eV": {"HSE06": {"In₀.₅Ga₀.₅As": {"valence": 0.0}, "amorphous Al₂O₃": {"valence": -2.41, "conduction": 3.03}}, "HISS": {"In₀.₅Ga₀.₅As": {"valence": 0.0, "conduction": 0.84}, "amorphous Al₂O₃": {"valence": -2.91, "conduction": 3.59}}, "TASK": {"In₀.₅Ga₀.₅As": {"valence": 0.0, "conduction": 0.83}, "amorphous Al₂O₃": {"valence": -1.95, "conduction": 4.17}}, "r²SCAN": {"In₀.₅Ga₀.₅As": {"valence": 0.0, "conduction": 0.19}, "amorphous Al₂O₃": {"valence": -1.78, "conduction": 2.59}}, "G₀W₀ from HSE06, in the bulk crystal, on HSE06's scale, with no like correction to the defect's levels": {"known_error": "G₀W₀'s edges aren't shown to be better than the hybrids'. It has no vertex terms or vibrations, its gap of Si is 1.41 eV, or 26% over the 1.12 measured at room temperature, and a start from r²SCAN made seven crystals' gaps 6 to 15% narrower.", "In₀.₅Ga₀.₅As": {"valence": -0.53, "conduction": 0.14}}}, "lowest held charges as the Fermi level rises through the gap of In₀.₅Ga₀.₅As": {"HSE06": ["+1"], "HISS": ["+1"], "TASK": ["+1", "−1"], "r²SCAN": ["+1"]}, "charge_transition_levels": [{"charges": "+1/0", "eV": {"HSE06": 1.07, "HISS": 1.25, "TASK": 1.02, "r²SCAN": 0.79}, "against In₀.₅Ga₀.₅As": {"over the conduction edge": ["HSE06", "HISS", "TASK", "r²SCAN"]}, "in_HSE06": {"both_charges_can_be_the_lowest": false, "mass_weighted_distortion_angstrom_root_u": 3.3, "note": "The two charges differ in their bonds, so the distortion and any relaxation energy include that rebonding, which may have a barrier.", "from the edges of In₀.₅Ga₀.₅As, eV": {"over_valence": 1.07, "under_conduction": -0.55}, "from the edges of amorphous Al₂O₃, eV": {"over_valence": 3.48, "under_conduction": 1.96}, "at the fixed atoms of charge 0": {"vertical_level_eV": 0.69, "relaxation_energy_eV": 0.39}, "eV in a cell of twice the area": 1.13}}, {"charges": "+1/−1", "eV": {"HSE06": 0.76, "HISS": 0.96, "r²SCAN": 0.53}, "against In₀.₅Ga₀.₅As": {"over the conduction edge": ["HSE06", "HISS", "r²SCAN"], "in the gap": ["TASK"]}, "in_HSE06": {"both_charges_can_be_the_lowest": true, "mass_weighted_distortion_angstrom_root_u": 11.8, "note": "The two charges differ in their bonds, so the distortion and any relaxation energy include that rebonding, which may have a barrier.", "from the edges of In₀.₅Ga₀.₅As, eV": {"over_valence": 0.76, "under_conduction": -0.24}, "from the edges of amorphous Al₂O₃, eV": {"over_valence": 3.16, "under_conduction": 2.28}, "eV in a cell of twice the area": 0.76}}, {"charges": "0/−1", "eV": {"HSE06": 0.44, "HISS": 0.67, "TASK": 0.25, "r²SCAN": 0.27}, "against In₀.₅Ga₀.₅As": {"in the gap": ["HSE06", "HISS", "TASK"], "over the conduction edge": ["r²SCAN"]}, "in_HSE06": {"both_charges_can_be_the_lowest": false, "mass_weighted_distortion_angstrom_root_u": 10.8, "note": "The two charges differ in their bonds, so the distortion and any relaxation energy include that rebonding, which may have a barrier.", "from the edges of In₀.₅Ga₀.₅As, eV": {"over_valence": 0.44, "under_conduction": 0.08}, "from the edges of amorphous Al₂O₃, eV": {"over_valence": 2.84, "under_conduction": 2.59}, "eV in a cell of twice the area": 0.39}}], "charge_states": [{"charge": "+1", "formation_energy_eV": {"HSE06": 0.66, "HISS": 0.49, "r²SCAN": 0.84}, "in_HSE06": {"net_spin_moment_mu_B": 0, "atoms": [{"atom": "H263", "bonds_angstrom": {"As58": 1.531}, "iao_charge": -0.04}, {"atom": "As58", "bonds_angstrom": {"H263": 1.531, "Ga50": 2.486, "In53": 2.628, "In69": 2.635}, "bond_angles_degrees": [100.2, 102.6, 104.7, 110.0, 117.4, 119.0], "iao_charge": -0.01, "iao_charge_in_the_clean_stack": -0.17}, {"atom": "Ga66", "bonds_angstrom": {"As57": 2.413, "As74": 2.417, "As73": 2.419}, "bond_angles_degrees": [115.9, 118.4, 120.6], "iao_charge": 0.21, "iao_charge_in_the_clean_stack": 0.1}], "new_bonds_angstrom": {"As58–H263": 1.53}, "broken_bonds_angstrom": {"As58–Ga66": 3.53}, "largest_move_of_a_host_atom_angstrom": {"within 5 Å": 0.59, "beyond": 0.11}, "included_correction_for_periodic_images_eV": 0.05, "near_atoms_angstrom": {"H263": [-0.13, -0.13, -0.04], "As58": [0.83, -0.95, -0.91], "Ga66": [-1.09, 1.17, 1.15], "In53": [2.27, 0.85, -2.18], "As57": [-2.19, 2.33, -0.65], "As73": [-2.21, -0.6, 2.35], "Ga50": [-0.8, -2.26, -2.24], "In69": [2.32, -2.19, 0.88], "As74": [2.34, 2.37], "As41": [-2.13, -0.67, -3.59], "Ga82": [-0.72, -2.12, 3.6], "As59": [-2.16, -3.61, -0.66], "As42": [2.26, -3.56], "As76": [0.57, -3.63, 2.17], "In49": [-3.74, 0.76, -2.1], "Ga52": [-0.74, 3.75, -2.11], "In65": [-3.74, -2.15, 0.85]}}, "change of HSE06's formation energy in a cell of twice the area, eV": 0.03, "higher_forms_without_the_electronic_search": {"r²SCAN": [{"eV_higher": 0.03, "net_spin_moment_mu_B": 0, "new_bonds_angstrom": {"As58–H263": 1.54}, "broken_bonds_angstrom": {"Ga50–As58": 3.49}}, {"eV_higher": 0.08, "net_spin_moment_mu_B": 0, "new_bonds_angstrom": {"Ga52–H263": 1.92, "As57–H263": 1.54}, "broken_bonds_angstrom": {"Ga52–As57": 3.46}}]}}, {"charge": "0", "formation_energy_eV": {"HSE06": 1.73, "HISS": 1.74, "r²SCAN": 1.63}, "in_HSE06": {"net_spin_moment_mu_B": 1, "atoms": [{"atom": "H263", "bonds_angstrom": {"As58": 1.703, "Ga66": 1.717}, "bond_angles_degrees": [179.4], "iao_charge": -0.06}, {"atom": "As58", "bonds_angstrom": {"H263": 1.703, "Ga50": 2.443, "In69": 2.589, "In53": 2.59}, "bond_angles_degrees": [97.3, 99.2, 103.4, 111.4, 118.7, 120.8], "iao_charge": -0.1, "iao_charge_in_the_clean_stack": -0.17}, {"atom": "Ga66", "bonds_angstrom": {"H263": 1.717, "As57": 2.444, "As74": 2.449, "As73": 2.454}, "bond_angles_degrees": [102.5, 102.7, 108.0, 111.3, 114.2, 116.5], "iao_charge": 0.07, "iao_charge_in_the_clean_stack": 0.1}], "new_bonds_angstrom": {"As58–H263": 1.7, "Ga66–H263": 1.72}, "broken_bonds_angstrom": {"As58–Ga66": 3.42}, "largest_move_of_a_host_atom_angstrom": {"within 5 Å": 0.61, "beyond": 0.15}, "hirshfeld_spins": {"As58": 0.31, "Ga66": 0.2, "H263": 0.05}, "hyperfine_couplings_MHz": [{"atom": "Ga66", "isotope": "Ga-69", "isotropic": 1249.6, "principal_values": [1187.9, 1188.5, 1372.4]}, {"atom": "As58", "isotope": "As-75", "isotropic": 413.4, "principal_values": [300.9, 303.2, 636.2]}, {"atom": "As57", "isotope": "As-75", "isotropic": 99.5, "principal_values": [89.2, 92.5, 116.8]}, {"atom": "As74", "isotope": "As-75", "isotropic": 80.1, "principal_values": [70.0, 73.4, 96.9]}], "localised_orbitals": [{"spin": "up", "filling": 1.0, "share_on_the_near_atoms": 0.69, "largest_shares": {"As58": 0.25, "H263": 0.15, "Ga66": 0.13, "As57": 0.04}}], "included_correction_for_periodic_images_eV": 0.0, "near_atoms_angstrom": {"H263": [0.0, 0.0, 0.0], "As58": [0.93, -1.04, -0.98], "Ga66": [-0.94, 1.03, 1.0], "In53": [2.3, 0.79, -2.2], "As57": [-2.21, 2.35, -0.62], "As73": [-2.22, -0.56, 2.36], "Ga50": [-0.76, -2.28, -2.24], "In69": [2.33, -2.2, 0.86], "As74": [0.6, 2.35, 2.38], "As41": [-2.12, -0.68, -3.57], "Ga82": [-0.75, -2.1, 3.57], "As42": [0.59, 2.24, -3.55], "As59": [-2.15, -3.6, -0.66], "As76": [0.57, -3.62, 2.17], "In49": [-3.72, 0.78, -2.08], "Ga52": [3.73, -2.09], "In65": [-3.72, -2.14, 0.88]}}, "change of HSE06's formation energy in a cell of twice the area, eV": 0.08, "higher_forms_without_the_electronic_search": {"r²SCAN": [{"eV_higher": 0.1, "net_spin_moment_mu_B": 1, "new_bonds_angstrom": {"As42–H263": 1.69, "Ga52–H263": 1.71}, "broken_bonds_angstrom": {"As42–Ga52": 3.39}}, {"eV_higher": 0.2, "net_spin_moment_mu_B": 1, "new_bonds_angstrom": {"Ga52–H263": 1.69, "As57–H263": 1.72}, "broken_bonds_angstrom": {"Ga52–As57": 3.41}}, {"eV_higher": 0.4, "net_spin_moment_mu_B": 1, "new_bonds_angstrom": {"Ga66–H263": 1.76}}]}}, {"charge": "−1", "formation_energy_eV": {"HSE06": 2.17, "HISS": 2.41, "r²SCAN": 1.9}, "in_HSE06": {"net_spin_moment_mu_B": 0, "atoms": [{"atom": "H263", "bonds_angstrom": {"Ga66": 1.649}, "iao_charge": -0.19}, {"atom": "Ga66", "bonds_angstrom": {"H263": 1.649, "As57": 2.444, "As58": 2.477, "As74": 2.478}, "bond_angles_degrees": [88.9, 89.2, 91.2, 117.6, 119.4, 123.0], "iao_charge": 0.1, "iao_charge_in_the_clean_stack": 0.1}, {"atom": "As73", "bonds_angstrom": {"Ga82": 2.436, "In65": 2.61, "In81": 2.628}, "bond_angles_degrees": [98.3, 100.0, 104.8], "iao_charge": -0.23, "iao_charge_in_the_clean_stack": -0.17}], "new_bonds_angstrom": {"Ga66–H263": 1.65}, "broken_bonds_angstrom": {"Ga66–As73": 3.0}, "largest_move_of_a_host_atom_angstrom": {"within 5 Å": 0.78, "beyond": 0.14}, "included_correction_for_periodic_images_eV": 0.05, "near_atoms_angstrom": {"As58": [0.63, -0.8, -0.68], "Ga66": [-0.31, 1.25, 0.35], "H263": [0.73, 2.16, -0.55], "As73": [-2.01, -0.45, 2.15], "In53": [2.17, 0.78, -2.07], "Ga50": [-0.78, -2.2, -2.12], "In69": [2.24, -2.15, 0.85], "As57": [-2.24, 2.34, -0.68], "As74": [0.62, 2.28, 2.4], "Ga82": [-0.81, -2.08, 3.51], "As41": [-2.13, -0.67, -3.57], "As42": [0.57, 2.25, -3.56], "As59": [-2.19, -3.61], "As76": [0.56, -3.65, 2.19], "In65": [-3.65, -2.09, 0.96], "Ga52": [-0.79, 3.73, -2.11], "In49": [-3.76, -2.09], "In81": [-3.67, 0.72, 3.82]}}, "change of HSE06's formation energy in a cell of twice the area, eV": 0.03, "higher_forms_without_the_electronic_search": {"HSE06": [{"eV_higher": 0.2, "net_spin_moment_mu_B": 0, "new_bonds_angstrom": {"In49–H263": 2.1, "In65–H263": 2.03}}], "r²SCAN": [{"eV_higher": 0.03, "net_spin_moment_mu_B": 0, "new_bonds_angstrom": {"Ga52–H263": 1.63}, "broken_bonds_angstrom": {"As43–Ga52": 3.14}}, {"eV_higher": 0.2, "net_spin_moment_mu_B": 0, "new_bonds_angstrom": {"In49–H263": 2.06, "In65–H263": 2.01}}, {"eV_higher": 0.83, "net_spin_moment_mu_B": 0, "new_bonds_angstrom": {"As58–H263": 1.62}}, {"eV_higher": 0.89, "net_spin_moment_mu_B": 0, "new_bonds_angstrom": {"As58–H263": 1.92, "Ga66–H263": 1.59}, "broken_bonds_angstrom": {"As58–Ga66": 3.5}}, {"eV_higher": 1.04, "net_spin_moment_mu_B": 0, "new_bonds_angstrom": {"As42–H263": 1.77, "Ga52–H263": 1.63}, "broken_bonds_angstrom": {"As42–Ga52": 3.41}}]}}], "agreement_of_the_functionals": {"formation_energies_of_one_sign": "3 of 3"}, "run_times": ["r²SCAN relaxation in our DFT code, 32 runs (262 to 263 atoms): 151 to 1,150 s each on 16 vCPUs (AMD EPYC, Intel Xeon, Intel Xeon 6975P-C).", "search of the defect's forms with the learned potential PET-MAD, 2 runs (263 atoms): 269 to 314 s each on 16 vCPUs (Intel Xeon).", "r²SCAN single point with a search for lower states in our DFT code, 4 runs (262 to 263 atoms): 114 to 402 s each on 32 vCPUs (AMD EPYC, AMD EPYC 9755, Intel Xeon).", "r²SCAN rough single points on the proposed forms in our DFT code, 5 runs (263 atoms): 176 to 371 s each on 16 vCPUs (AMD EPYC, Intel Xeon).", "relaxations with a learned potential, and not DFT, 6 runs (263 atoms): 6 to 12 s each on one shared H100.", "HSE06 relaxation in our DFT code, 6 runs (262 to 263 atoms): 295 to 912 s each on 32 vCPUs (AMD EPYC, AMD EPYC 9755, Intel Xeon).", "HSE06 single point with a search for lower states in our DFT code (262 atoms): 55 s on one H200.", "HSE06 single point with a search for lower states in our DFT code, 4 runs (263 atoms): 969 to 1,308 s each on 60 vCPUs (AMD EPYC, Intel Xeon).", "HISS single point with a search for lower states in our DFT code, 3 runs (263 atoms): 917 to 1,417 s each on 60 vCPUs (AMD EPYC).", "HISS single point with a search for lower states in our DFT code (262 atoms): 74 s on one H100.", "TASK single point with a search for lower states in our DFT code, 4 runs (262 to 263 atoms): 143 to 701 s each on 32 vCPUs (AMD EPYC, AMD EPYC 9755).", "HSE06 relaxation in our DFT code (524 atoms): 81 s on one H200.", "HSE06 relaxation in our DFT code, 3 runs (525 atoms): 1,126 to 4,900 s each on 60 vCPUs (AMD EPYC, Intel Xeon)."]}